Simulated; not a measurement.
{"formula": "LiPu2N3", "space_group": "Immm", "property": "Bader charges", "method": {"name": "r²SCAN, with Bader's analysis of the density", "program": "our DFT code", "known_error": "In our tests on over 100 crystals, our DFT code's and VASP's mean charges of an element differed by 0.01 e in the median, and by about 0.3 e at most, in perchlorates, where our DFT code's match a calculation with all the electrons."}, "notes": ["Sites are numbered by element in the order of the structure's list, and are given only where an element's atoms differ by 0.05 e or more.", "A Bader charge is not an oxidation state: in a salt it's usually smaller, and in an alloy it also counts how the atoms share the space.", "Our own script averages the atoms' charges, and gives any maximum of the density on a bond between two like atoms of a non-metal or metalloid to those atoms.", "The remaining notes are on the crystal's structure and ground state.", "A partly filled 5f shell has several states in r²SCAN, and a calculation can end in one that is up to 0.1 eV per atom above the lowest, with another gap and another ranking of the magnetic orders.", "r²SCAN puts the filled 5f levels of plutonium too high and the empty ones too low, so the real gap may be much wider than r²SCAN's. Spin–orbit coupling, which is left out, splits the 5f bands of plutonium, and may change the band gap markedly.", "r²SCAN can choose the wrong magnetic order, or give one to a crystal that really has none."], "caution": "The crystal's structure or ground state is in some doubt; see the notes after the results.", "values": {"mean_charges_e": {"Li": 0.89, "Pu": 2.0, "N": -1.63}, "charges_of_unlike_sites_e": {"N1": -1.77, "N2": -1.56}, "mean_basin_volumes_Å3": {"Li": 3.8, "Pu": 17.1, "N": 15.7}}, "structure": {"cell": {"a": 3.548, "b": 4.441, "c": 10.828}, "sites": [["Li", "2a", 0, 0, 0], ["Pu", "4i", 0, 0, 0.3441], ["N", "2d", 0.5, 0, 0.5], ["N", "4j", 0.5, 0, 0.2044]], "relaxed_in": "r²SCAN", "starting_structure": "a calculated one from the Alexandria database"}, "ground_state": {"method": "r²SCAN", "program": "our DFT code", "energy_above_hull_meV_per_atom": null, "magnetic_order": "ferromagnetic"}, "notes_on_the_results": {"notes": ["The remaining notes are on the crystal's structure and ground state.", "The ground state's moments on plutonium are the spins alone, without the orbital moments that spin–orbit coupling brings. The real moments on plutonium, and their order, may be quite different, or they may vanish.", "An order of the f orbitals shifts atoms by up to 0.01 Å, which is averaged out in the structure that is given.", "The f electrons can settle in several states here, and a plain start needn't reach the lowest. So after a first relaxation and search of the magnetic orders, our DFT code searched for it, on coarse settings and with no symmetry imposed. The r²SCAN structure and order were then found again, starting from that search's orbitals, which may have less symmetry than the structure that is given. A lower state may still exist, as in a larger cell. The crystal isn't compared with competing phases, since their orbitals weren't searched in that way. The ground state wasn't run with spin–orbit coupling, since such a run can't be started from chosen orbitals here."]}, "run_times": {"this_property": ["Our DFT code, r²SCAN single point with Bader charges (6 atoms, 480 k-points, spin-polarised): 5.2 min on 4 vCPUs (Intel Xeon)."]}}